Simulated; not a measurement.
{"formula": "CsMn5S8", "space_group": "P1", "property": "relaxed structure and formation energy", "method": {"name": "r²SCAN", "program": "dft", "known_error": "On compounds other than oxides and halides in our tests, it missed measured formation enthalpies by 0.06 eV per atom and volumes by 1.6% on average. Its competing phases and elements may have used any of our builds. Put on one zero, their energies agreed within 0.13 meV per atom in nine of ten, but about one magnetic run in fifty ended in another state."}, "notes": ["A learned potential took the relaxation's first steps, and DFT finished it. No distortion of lower symmetry was looked for, except any that an order of spins or orbitals brings, so the crystal may be unstable against one.", "The hull is built from a list of measured and predicted phases of these elements, in the same method. Most of those were relaxed by a learned potential and then loosely by DFT, which in a few left the potential's cell as it was.", "In our tests the cohesive energies of 22 transition metals missed by 0.4 eV per atom on average, and a compound carries its elements' errors in proportion.", "A label such as Mn1 counts that element's sites, in the structure's order.", "The crystal's structure is within 0.1 Å of space group P-1.", "The formation energy is relative to bcc Cs, antiferromagnetic δ-Mn (lower in r²SCAN than its usual form) and orthorhombic S₈.", "r²SCAN can choose the wrong magnetic order, or give one to a crystal that really has none."], "caution": "Some of these results are doubtful; see the notes after them.", "values": {"formation_energy_eV_per_atom": -1.001, "energy_above_hull_meV_per_atom": 19, "cohesive_energy_eV_per_atom": 3.89, "band_gap_eV": 0.32, "gap_is_direct": false, "least_direct_gap_eV": 0.39, "density_g_per_cm3": 3.84, "volume_Å3_per_atom": 20.49, "magnetic_order": "ferrimagnetic", "kind_of_order_is_decided_in_this_method": false, "net_moment_μB_per_formula_unit": 4.0, "dimensions_of_bonding": 3, "is_polar": false, "nearest_neighbours_Å": {"Mn–S": 2.29, "Cs–S": 3.44}, "neighbours": {"Cs": "10 S at 3.44 to 3.80 Å and 2 Cs at 3.76 Å", "Mn1": "6 S (5 at 2.34 to 2.47 and 1 at 3.31 Å) and 1 Mn at 3.20 Å [MnS₅ square pyramid]", "Mn2 and Mn4": "6 S at 2.29 to 2.87 Å [MnS₆ octahedron, uneven bonds, angles 83 to 99°]", "Mn3": "6 S (4 at 2.33 to 2.39 and 2 at 2.70 to 2.71 Å) [MnS₆ octahedron, uneven bonds, angles 85 to 95°]", "Mn5": "5 S at 2.34 to 2.45 Å [MnS₅ square pyramid]", "S1 and S8": "4 Mn at 2.34 to 2.71 Å and 1 Cs at 3.78 Å", "S2": "4 Mn (2 at 2.35, 1 at 2.42 and 1 at 2.82 Å)", "S3 and S6": "3 Mn (2 at 2.29 to 2.34 and 1 at 2.60 to 2.62 Å, the nearest two 94 to 95° apart) and 2 Cs at 3.47 to 3.80 Å", "S4 and S5": "3 Mn at 2.33 to 2.47 Å and 2 Cs at 3.44 to 3.59 Å", "S7": "5 Mn (3 at 2.37 to 2.43, 1 at 2.87 and 1 at 3.31 Å)"}, "shortest_distances_of_other_pairs_Å": {"Mn–Mn": 3.16}, "lowest_mixture_of_other_formulas": [{"formula": "CsMn4S8", "space_group": "R-3m", "share_of_atoms": 0.663, "formation_energy_eV_per_atom": -0.939, "structure_is_from": "Alexandria"}, {"formula": "MnS", "space_group": "F-43m", "share_of_atoms": 0.245, "formation_energy_eV_per_atom": -1.12, "structure_is_from": "the Materials Project"}, {"formula": "Cs2Mn3S4", "space_group": "Ibam", "share_of_atoms": 0.092, "formation_energy_eV_per_atom": -1.331, "structure_is_from": "the Materials Project"}], "energy_above_that_mixture_meV_per_atom": 19}, "structure": {"cell": {"a": 3.765, "b": 8.917, "c": 8.927, "alpha": 105.5, "beta": 96.22, "gamma": 90.6}, "sites": [["Cs", "1a", 0, 0, 0], ["Mn", "1a", 0.0827, 0.4706, 0.3099], ["Mn", "1a", 0.2251, 0.8408, 0.4208], ["Mn", "1a", 0.5052, 0.5015, 0.0007], ["Mn", "1a", 0.7614, 0.165, 0.5796], ["Mn", "1a", 0.9319, 0.5288, 0.6892], ["S", "1a", 0.108, 0.6526, 0.1651], ["S", "1a", 0.173, 0.3326, 0.5008], ["S", "1a", 0.3275, 0.0222, 0.6581], ["S", "1a", 0.4863, 0.6632, 0.8343], ["S", "1a", 0.5231, 0.3364, 0.164], ["S", "1a", 0.6597, 0.9811, 0.3426], ["S", "1a", 0.8231, 0.6665, 0.4963], ["S", "1a", 0.9016, 0.3485, 0.8362]], "relaxed_in": "r²SCAN", "before_relaxation": {"source": "a calculated one from the Alexandria database", "space_group": "C2/m", "cell": {"a": 17.684, "b": 3.495, "c": 8.868, "beta": 105.72}, "sites": [["Cs", "2a", 0, 0, 0], ["Mn", "2d", 0, 0.5, 0.5], ["Mn", "4i", 0.1647, 0, 0.4999], ["Mn", "4i", 0.2056, 0, 0.8362], ["S", "4i", 0.074, 0, 0.6541], ["S", "4i", 0.2564, 0, 0.3434], ["S", "4i", 0.3313, 0, 0.0167], ["S", "4i", 0.4089, 0, 0.6494]]}}, "notes_on_the_results": {"notes": ["As its structure relaxed, its spins took another pattern, or gathered on other atoms, than in any order that was first compared. In most such crystals with a gap, another of our runs found a state with parallel spins that lay nearly as low, or lower. So its lead over parallel spins may not measure their coupling, and the kind of order isn't decided.", "The crystal's relaxation began in space group C2/m with 14 atoms in the primitive cell, and didn't keep that symmetry.", "Through its 5 to 6 S, each Mn shares a face with 0 to 1 Mn, edges with 4 to 6 Mn, and corners with 4 to 6 Mn (Mn–S–Mn 98 to 135°). That count leaves out Cs.", "The MnS in the mixture lies 45 meV per atom below its usual form, which is in space group Fm-3m (COD 9008675).", "Another structure of this formula, one built by analogy with a form of CsV₅S₈, in space group C2/m, lies 16 meV per atom above the crystal.", "Against the structure on which the magnetic orders were first compared, the lowest one's relaxation strains the crystal by up to 5.7% and shifts atoms by up to 0.33 Å.", "The band gap runs from the top of the valence bands at a point near k = (0.01, 0.43, −0.13) in the majority spin to the bottom of the conduction bands at a point near k = (0.1, 0.46, −0.42) in the other. At their nearest, the two edges' k-points lie 0.25 Å⁻¹ apart. The least direct gap within one spin lies at the zone-boundary point k = (0, 0.5, −0.5). Here k is in the reciprocal axes of the conventional cell.", "Without a U, the gap in r²SCAN of a compound with moments on an open d shell can be several times too narrow."]}, "run_times": {"relaxation_and_ground_state": ["The learned potential PET-OMat, first guess at the structure, which DFT may not use (14 atoms): 13 s on 4 vCPUs (AMD EPYC).", "r²SCAN single point (14 atoms, 60 k-points, spin-polarised): 11 s on 4 vCPUs (AMD EPYC).", "r²SCAN single point, 59 runs (spin-polarised): from 5 s (14 atoms, 144 k-points, light settings) to 1.9 min (28 atoms, 240 k-points) on 16 vCPUs (AMD EPYC), summing to 13 min.", "r²SCAN relaxation, 11 runs (spin-polarised): from 10 s (28 atoms, 36 k-points, 2 steps) to 65 s (28 atoms, 72 k-points, 14 steps) on 16 vCPUs (AMD EPYC), summing to 5.7 min.", "r²SCAN single point with band energies, 3 runs (14 atoms, 160 k-points, spin-polarised): from 22 s (bands at 30 k-points) to 33 s (bands at 260 k-points) on 16 vCPUs (AMD EPYC), summing to 80 s.", "Together these used 5.3 vCPU-hours."]}}